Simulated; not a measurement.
{"formula": "Li8NpO6", "space_group": "R-3", "property": "effective masses", "method": {"name": "r²SCAN without spin–orbit coupling or phonons, as the bare bands' conductivity masses, averaged over each edge's carriers at 300 K", "program": "The DFT code and BoltzTraP2 26.3.1"}, "notes": ["A carrier's mass is the harmonic mean over directions.", "The distance to the next band is the least at one k-point, among the states within 0.1 eV of the edge.", "A density-of-states mass is that of one band with both spins which would hold as many carriers.", "The moments are held in their order, which a real crystal may have lost at 300 K. Another order, even of nearly the same energy, can halve or double a heavy mass.", "Values are capped at 50 mₑ. A heavier mass is only rough, and the interpolation's noise can make it far too light.", "In reality an actinide's 5f bands are much changed by spin–orbit coupling and by correlation, which are left out, so the figures for any edge that is made of them are only a rough guide.", "Coordinates of k are in the reciprocal axes of the conventional cell.", "The remaining notes are on the crystal's structure and ground state.", "A partly filled 5f shell has several states in r²SCAN, and a calculation can end in one that is up to 0.1 eV per atom above the lowest, with another gap and another ranking of the magnetic orders.", "The ground state's moments on neptunium are the spins alone, without the orbital moments that spin–orbit coupling brings. The real moments on neptunium, and their order, may be quite different, or they may vanish.", "r²SCAN puts the filled 5f levels of neptunium too high and the empty ones too low, so the real gap may be much wider than r²SCAN's, as it was by 1.5 to 2 eV in our tests of three dioxides.", "r²SCAN can choose the wrong magnetic order, or give one to a crystal that really has none."], "caution": "Some of these results are doubtful; see the notes after them.", "values": {"electron_mass_mₑ": 38, "electron_masses_by_direction_mₑ": {"in the ab plane": 27, "along c": "over 50"}, "electron_density_of_states_mass_mₑ": 20, "effective_density_of_conduction_states_at_300_K_per_cm3": 2.3e+21, "conduction_bottom_at": "near k = (0.36, 0.27, 0.32)", "distance_to_the_next_conduction_band_of_its_spin_eV": 0.14, "distance_to_the_conduction_bottom_of_the_other_spin_eV": 0.21, "hole_mass_mₑ": 38, "hole_masses_by_direction_mₑ": {"in the ab plane": 34, "along c": 48}, "hole_density_of_states_mass_mₑ": 21, "effective_density_of_valence_states_at_300_K_per_cm3": 2.4e+21, "valence_top_at": "zone-boundary point k = (0, 0.5, 1)", "distance_to_the_next_valence_band_of_its_spin_eV": 0.0, "distance_to_the_valence_top_of_the_other_spin_eV": 2.45}, "structure": {"cell": {"a": 5.585, "c": 16.048}, "sites": [["Li", "6c", 0, 0, 0.3575], ["Li", "18f", 0.0233, 0.3774, 0.8758], ["Np", "3a", 0, 0, 0], ["O", "18f", 0.0063, 0.3566, 0.7524]], "relaxed_in": "r²SCAN", "starting_structure": "a calculated one from the Open Quantum Materials Database"}, "ground_state": {"method": "r²SCAN", "program": "dft", "energy_above_hull_meV_per_atom": 10, "magnetic_order": "ferromagnetic", "kind_of_order_is_decided_in_this_method": false}, "notes_on_the_results": {"notes": ["The conduction band comes within 0.02 eV of its bottom at a point near k = (0.37, 0.26, 0.36) too.", "Electrons, whose edge lies at a point near k = (0.36, 0.27, 0.32): 27.3 mₑ in the ab plane and 190 along c, with a harmonic mean of 38.2. Their band comes within 0.02 eV of that edge at a point near k = (0.37, 0.26, 0.36). Their density-of-states mass, that of one band with both spins which would hold as many carriers as all their valleys do, is 20.3 mₑ. At the edge's own wavevector, the next band of its spin lies 0.37 eV higher. Among the states within 0.1 eV of the edge, that vertical distance falls to about 0.14 eV. The other spin's edge lies about 0.21 eV higher.", "The gap of these bands, 1.74 eV, is well under HSE06's, 3.73, so their edges may be other states than the real ones, or have other shapes.", "The remaining notes are on the crystal's structure and ground state.", "The magnetic order is undecided, since the lowest states are too close to rank with confidence."], "on_the_method": {"known_error": "We have no test on magnets or on bands as narrow as its electrons' and holes', whose masses depend strongly on the functional, and whose real carriers often hop as small polarons."}}, "run_times": {"this_property": ["r²SCAN single point with band energies, 5 runs (15 atoms, 294 k-points, spin-polarised): from 35 s (bands at 133 k-points) to 89 s (bands at 320 k-points) on 16 vCPUs, summing to 5.5 min.", "BoltzTraP2, band interpolation and Boltzmann transport (15 atoms, 7 bands, 311 irreducible k-points): 7 s on 4 vCPUs (AMD EPYC).", "Together these used 88 vCPU-minutes."]}}